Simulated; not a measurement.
{"subject": "Segregation of B to the coincidence interface of Rh(111) with bcc Ta(110)", "series": ["Guests at the coincidence interface of Rh(111) with bcc Ta(110), in which the guest changes", "B at the interfaces of Rh (fcc), in which the other material or the faces that meet changes"], "method": "Plane-wave PAW r²SCAN, at a cutoff of 450 eV, with no spin–orbit coupling, zero-point energy or entropy. The periodic cell has 124 sites and one guest for every 0.75 nm² of the interface, 8.1 Å from its images. Its size is fixed, and its second interface, whose atoms are held, is 15.5 Å away across the Rh. The learned potential PET-MAD proposed forms at the interface from 72 starts. r²SCAN relaxed 7 of those forms, mostly the likeliest to be lowest. The perfect crystal, in a cell of 108 sites, was searched likewise. The starts had the guest both on sites and in holes, and an atom that it replaces goes to the perfect crystal. A guest beside a vacancy wasn't tried, and a large one may lie lower there. Nor was it tried on the sites of the Ta or inside that, where it may lie lower. Relaxations ran to 0.015 eV/Å, looser than the program's default, on 5 k-points with a Gaussian smearing of 0.25 eV. Each energy is a single point on 32 k-points, at a smearing of 0.15 eV, with a search for lower electronic states, extrapolated to no smearing. In those the program solves a few k-points and interpolates to the rest, which isn't its default, and the search's trials take a coarser mesh. The other cells' meshes are about as dense. The other methods are such single points on r²SCAN's lowest structures, scaled to their own volume of Rh: PBEsol (360 eV, lengths × 0.9943) and RPBE (360 eV, lengths × 1.0142). Neighbours are an element's atoms up to 1.25 times as far as its nearest. A segregation energy is a form's energy less that of the guest's lowest form in the perfect crystal, so a negative one means that the interface binds it. Whether the guest would dissolve or precipitate isn't tested.", "known_errors": "In our tests on 6 cases at interfaces, twice the area moved the lowest segregation energy by 0.04 eV on average (8% of the mean size, and at most 0.11 eV), and the change in the work of separation by 0.07 eV on average (8% of the mean size, and at most 0.18 eV). Harder searches on other potentials found a form over 0.05 eV lower, in the bulk or at the interface, in none of 20 random cases, and on the faces in 4 of 20. None of those tests had a compound wire or SiO2. ", "lab_check": "Too few measurements could be compared to pass or fail our segregation energies at interfaces. Against the only one, a loosely measured enthalpy at Al's interface with Al₂O₃, r²SCAN bound the guest too weakly, by 57% of the measured size.", "clean_interface": {"method": "r²SCAN", "surface_cells_of_wire_and_partner": [6, 5], "angle_between_their_shortest_lattice_vectors_deg": 19.5, "wire_strain_percent": 0, "partner_principal_strains_percent": [-0.4, -2.4], "wire_thickness_A": 15.5, "partner_thickness_A": 9.3, "wire_atoms_in_a_full_layer": 12, "wire_atoms_added_at_the_interface": 0, "wires_outer_layers": [{"atoms": 12, "spacing_from_the_partners_first_layer_A": 2.26}], "pairs_across_the_interface": {"Rh-Ta": {"shortest_A": 2.46, "within_3.74_A": {"pairs_per_nm2": 56.0, "mean_A": 2.99}}}, "work_of_separation_J_m2": 5.4, "work_of_parting_one_layer_within_the_wire_J_m2": 3.47, "found_by": "learned potentials' searches over translations and the number of the wire's atoms, with the lowest forms relaxed in r²SCAN. The orientation and termination were chosen, and the interface was kept sharp."}, "in_the_perfect_crystal": [{"form": "interstitial", "r²SCAN": {"nearest_site_of_the_clean_cell_A": 1.9, "guest_to_neighbours_A": {"Rh": [2.03, 2.03, 2.03, 2.03, 2.03, 2.03]}, "guest_Voronoi_volume_A3": 8.3, "largest_move_of_the_host_A": 0.13, "guest_Bader_charge_e": 0.31}}, {"form": "in place of Rh", "r²SCAN": {"site_without_the_guest": {"neighbours": "12 Rh at a mean 2.69 Å", "Voronoi_volume_A3": 13.7}, "guest_off_that_site_A": 1.31, "guest_to_neighbours_A": {"Rh": [2.03, 2.03, 2.03, 2.03, 2.49]}, "guest_Voronoi_volume_A3": 12.1, "largest_move_of_the_host_A": 0.06, "guest_Bader_charge_e": 0.33, "above_the_lowest_eV": 1.23}}], "at_the_interface": [{"form": "interstitial, 2.2 Å from the plane", "such_places_per_nm2": 2.67, "r²SCAN": {"nearest_site_of_the_clean_cell_A": 1.88, "guest_to_neighbours_A": {"Rh": [2.02, 2.03, 2.04, 2.06, 2.06, 2.08]}, "guest_Voronoi_volume_A3": 8.6, "largest_move_of_the_host_A": 0.15, "guest_Bader_charge_e": 0.24, "segregation_energy_eV": -0.25}}, {"form": "interstitial, 2.3 Å from the plane", "such_places_per_nm2": 2.67, "r²SCAN": {"nearest_site_of_the_clean_cell_A": 1.85, "guest_to_neighbours_A": {"Rh": [2.0, 2.03, 2.04, 2.05, 2.06, 2.07]}, "guest_Voronoi_volume_A3": 8.5, "largest_move_of_the_host_A": 0.18, "guest_Bader_charge_e": 0.26, "segregation_energy_eV": -0.14}}, {"form": "interstitial, 2.3 Å from the plane", "such_places_per_nm2": 2.67, "r²SCAN": {"nearest_site_of_the_clean_cell_A": 1.84, "guest_to_neighbours_A": {"Rh": [2.01, 2.02, 2.03, 2.05, 2.06, 2.06]}, "guest_Voronoi_volume_A3": 8.5, "largest_move_of_the_host_A": 0.23, "guest_Bader_charge_e": 0.27, "segregation_energy_eV": -0.12}}, {"form": "interstitial, 2.3 Å from the plane", "such_places_per_nm2": 2.67, "r²SCAN": {"nearest_site_of_the_clean_cell_A": 1.84, "guest_to_neighbours_A": {"Rh": [1.99, 2.03, 2.04, 2.06, 2.06, 2.07]}, "guest_Voronoi_volume_A3": 8.5, "largest_move_of_the_host_A": 0.16, "guest_Bader_charge_e": 0.27, "segregation_energy_eV": -0.1}}, {"form": "interstitial, 2.3 Å from the plane", "such_places_per_nm2": 2.67, "r²SCAN": {"nearest_site_of_the_clean_cell_A": 1.9, "guest_to_neighbours_A": {"Rh": [2.02, 2.02, 2.03, 2.06, 2.06, 2.06]}, "guest_Voronoi_volume_A3": 8.5, "largest_move_of_the_host_A": 0.19, "guest_Bader_charge_e": 0.25, "segregation_energy_eV": -0.09}}, {"form": "interstitial, 2.3 Å from the plane", "such_places_per_nm2": 2.67, "r²SCAN": {"nearest_site_of_the_clean_cell_A": 1.82, "guest_to_neighbours_A": {"Rh": [1.98, 2.01, 2.05, 2.05, 2.07, 2.08]}, "guest_Voronoi_volume_A3": 8.5, "largest_move_of_the_host_A": 0.16, "guest_Bader_charge_e": 0.27, "segregation_energy_eV": 0.07}}], "lowest_form": {"segregation_energy_eV": {"r²SCAN": -0.25, "PBEsol": -0.28, "RPBE": -0.25}, "agreement": "The methods agree on the sign. In r²SCAN, PBEsol and RPBE the interface binds the guest. They span 0.03 eV, or 11% of the largest."}, "cohesion": {"method": "The cell is parted between its two materials by 13 Å of vacuum, with a dipole correction, and relaxed. The change in the work of separation is the guest's energy on the faces less that in its lowest form at the interface (Rice and Wang's measure), so a positive one strengthens it and a negative one embrittles it. This is ideal brittle parting, with no plasticity, and it matters only as far as the guest gathers there. r²SCAN relaxed 4 of the potential's forms on the faces. The two materials stay joined at the cell's second interface.", "lab_check": "This sort missed its lab check, of the sign of a guest's effect on adhesion. With the guest in the lowest form that counted on either face, r²SCAN (in some cases r²SCAN+rVV10) had the right sign in 12 of 13 cases where it lowers a measured adhesion, and in 6 of 11 where it raises one (3 of 11 before we found values on oxides' faces unsound, and stopped counting them). With the guest kept on the wire's face those were 9 of 13 and 9 of 11. Most of the measurements are loose, and a bare face can be far more reactive than a real one.", "doubts": ["Some of these results are doubtful; see the notes after them."], "with_the_guest_on_the_face_of_the_wire": {"form": "added, 0.9 Å beneath the outermost plane of the face of Rh", "r²SCAN": {"guest_to_neighbours_A": {"Rh": [2.01, 2.01, 2.01, 2.07, 2.07, 2.08]}, "guest_Voronoi_volume_A3": 8.5, "largest_move_of_the_host_A": 0.26, "guest_Bader_charge_e": 0.33, "change_in_work_function_eV": -0.01, "segregation_energy_eV": -0.33}, "change_in_work_of_separation_eV_per_guest": {"r²SCAN": -0.09, "PBEsol": -0.04, "RPBE": -0.01}, "at_this_coverage": {"r²SCAN": {"J_m2": -0.02, "percent_of_the_clean_work": -0.4}}, "agreement": "In r²SCAN it lowers the work of separation of the interface. In PBEsol and RPBE the value is within 0.05 eV of zero. They span 0.08 eV, or 89% of the largest."}, "with_the_guest_on_the_face_of_the_other_material": {"form": "added, 0.9 Å beyond the outermost plane of the face of Ta", "r²SCAN": {"guest_to_neighbours_A": {"Ta": [2.13, 2.13, 2.34, 2.35]}, "largest_move_of_the_host_A": 0.31, "guest_Bader_charge_e": -1.27, "change_in_work_function_eV": 0.11, "segregation_energy_eV": 0.12}, "change_in_work_of_separation_eV_per_guest": {"r²SCAN": 0.37, "PBEsol": 0.53, "RPBE": 0.46}, "at_this_coverage": {"r²SCAN": {"J_m2": 0.08, "percent_of_the_clean_work": 1.5}}, "agreement": "The methods agree on the sign. In r²SCAN, PBEsol and RPBE it raises the work of this parting, which isn't the easiest. They span 0.16 eV, or 30% of the largest."}, "notes_on_the_results": {"doubts": ["In r²SCAN, on the faces, the cell without the guest is magnetic, which may be an artefact.", "The clean Rh parts more easily within itself, so this isn't where the joint would break, and its own atoms may also gain by staying on the other face."]}}, "structure": {"about": "The lowest form at the interface, relaxed in r²SCAN, in Å, from the guest outwards. The interface is normal to z.", "cell": [[-4.031, 6.982, 0.0], [-6.718, -6.982, 0.0], [-1.686, 0.512, 24.852]], "atoms": "B 0.00 0.00 0.00; Rh 1.41 -0.84 -1.17; Rh 0.01 1.62 -1.22; Rh -1.45 -0.82 -1.18; Rh -1.40 0.85 1.24; Rh -0.16 -1.64 1.24; Rh 1.47 0.74 1.28; Rh 0.02 3.05 1.07; Rh 2.70 1.57 -1.13; Rh 2.64 -1.64 1.17; Rh -0.03 -3.13 -1.14; Rh -2.72 1.57 -1.13; Rh -0.01 -0.01 -3.36; Rh -2.78 -1.62 1.17; Ta 0.26 1.00 3.45; Ta 0.93 -1.86 3.45; Ta -2.10 -0.44 3.41; Rh 1.32 -3.82 1.09; Rh -3.97 0.72 1.17; Rh -1.34 3.85 -1.14; Rh 4.01 -0.76 -1.13; Rh 4.02 0.79 1.14; Rh 1.33 3.89 -1.13; Rh 2.66 3.15 1.09; Rh 2.67 0.00 -3.33; Rh -2.69 -3.14 -1.14; Rh -4.07 -0.79 -1.10; Rh -1.35 -2.33 -3.33; Rh 1.32 -2.34 -3.34; Rh 1.35 2.33 -3.34; Rh -1.36 2.32 -3.35; Rh -2.71 0.01 -3.33; Rh -1.35 -3.97 1.06; Ta 3.28 -0.42 3.39; Ta -2.66 2.31 3.43; Ta -1.58 -3.17 3.40; Ta 2.74 2.31 3.42; Ta -0.25 3.82 3.40; Rh 1.23 5.44 1.18; Rh -0.01 4.65 -3.32; Rh 4.03 2.32 -3.33; Rh 1.34 0.77 -5.52; Rh -0.01 -4.66 -3.33; Rh -1.36 0.77 -5.52; Rh -0.01 -1.56 -5.53; Rh -1.34 -5.47 -1.15; Ta -4.46 -1.87 3.42; Ta -0.62 -1.14 5.79; Ta 1.78 0.26 5.78; Ta -1.19 1.64 5.78; Rh 5.36 -0.02 -3.32; Rh 2.68 4.65 -3.32; Rh 2.68 -1.55 -5.52; Rh -0.01 3.10 -5.52; Rh -2.70 -1.55 -5.52; Ta 1.24 3.05 5.76; Ta 2.34 -2.54 5.79; Ta -3.61 0.26 5.77; Rh 4.02 0.77 -5.51; Rh 2.68 3.11 -5.52; Rh 1.33 -3.88 -5.52; Rh -1.36 -3.88 -5.52; Rh -4.05 0.77 -5.52; Ta -1.08 -6.00 3.39; Ta -0.10 -3.93 5.76; Ta -3.04 -2.54 5.77; Rh 1.33 5.43 -5.51; Rh -0.01 1.55 -7.70; Rh 1.34 -0.77 -7.70; Rh -1.35 -0.78 -7.71; Ta 0.28 0.94 8.10; Ta 0.73 5.84 5.78; Ta -2.52 -5.34 5.77; Rh 2.68 1.55 -7.70; Rh -0.02 -3.10 -7.71; Rh -2.70 1.55 -7.70; Ta 0.84 -1.85 8.12; Ta -2.11 -0.47 8.12; Rh 2.67 -3.10 -7.70; Rh 1.33 3.88 -7.70; Rh 4.03 -0.78 -7.70; Rh -2.70 -3.10 -7.70; Rh -4.04 -0.77 -7.70; Ta 3.27 -0.47 8.12; Ta -2.67 2.33 8.11; Ta 2.71 2.33 8.11; Ta -1.57 -3.26 8.12; Ta -0.23 3.73 8.13; Ta -4.53 -1.85 8.11; Rh -1.36 -5.43 -7.71; Ta -5.09 0.93 8.09; Rh 0.00 0.01 -9.91; Rh 1.32 -2.29 -9.87; Rh -1.38 2.35 -9.87; Rh 1.34 2.31 -9.88; Rh -2.67 -0.02 -9.89; Rh 2.70 -0.02 -9.88; Rh -1.36 -2.34 -9.89; Ta -0.61 -1.20 10.48; Ta 1.75 0.21 10.48; Ta -1.25 1.65 10.44; Rh 4.00 2.35 -9.87; Rh -0.01 4.64 -9.89; Rh 0.00 -4.67 -9.88; Ta 1.26 2.96 10.48; Ta -3.62 0.21 10.48; Ta -3.06 -2.51 10.47; Ta -0.08 -4.03 10.48; Rh 2.66 4.69 -9.87; Rh 5.38 0.01 -9.91; Ta -1.72 4.47 10.47; Ta 0.74 5.78 10.48; Ta -2.60 -5.33 10.44; Rh -1.31 0.83 -12.14; Rh -0.09 -1.51 -12.15; Rh 1.43 0.75 -12.18; Rh -0.02 3.03 -12.09; Rh 2.68 -1.59 -12.15; Rh -2.69 -1.59 -12.15; Rh 1.29 -3.80 -12.05; Rh 2.63 3.18 -12.05; Rh -1.36 -3.95 -12.09; Rh 4.07 0.83 -12.14; Rh 1.26 5.47 -12.15; Rh 0.09 -6.23 -12.18"}, "run_times": ["relaxations with the learned potential PET-MAD, which propose the guest's sites, 4 runs (108 to 124 atoms): 91 to 345 s each on 16 vCPUs (AMD EPYC, Intel Xeon).", "r²SCAN relaxation, 14 runs (108 to 125 atoms): 100 to 1,827 s each on 8 vCPUs (AMD EPYC, Intel Xeon).", "r²SCAN single point, with a search for lower electronic states, in the DFT code, 3 runs (108 to 124 atoms): 33 to 113 s each on one H200.", "r²SCAN single point, with a search for lower electronic states, in the DFT code, 6 runs (109 to 125 atoms): 34 to 121 s each on one H100.", "PBEsol stresses of the perfect crystal, for its lattice, in the DFT code (1 atoms): 6 s on 16 vCPUs (AMD EPYC).", "PBEsol single point, with a search for lower electronic states, in the DFT code, 2 runs (108 to 109 atoms): 144 to 432 s each on 8 vCPUs (AMD EPYC).", "RPBE stresses of the perfect crystal, for its lattice, in the DFT code (1 atoms): 5 s on 16 vCPUs (AMD EPYC).", "RPBE single point, with a search for lower electronic states, in the DFT code, 2 runs (108 to 109 atoms): 247 to 432 s each on 8 vCPUs (AMD EPYC).", "r²SCAN single point, with a search for lower electronic states, in the DFT code, 4 runs (124 to 125 atoms): 787 to 1,464 s each on 16 vCPUs (AMD EPYC).", "PBEsol single point, with a search for lower electronic states, in the DFT code, 4 runs (124 to 125 atoms): 29 to 39 s each on one H100.", "PBEsol single point, with a search for lower electronic states, in the DFT code (124 atoms): 470 s on 16 vCPUs (AMD EPYC).", "RPBE single point, with a search for lower electronic states, in the DFT code, 4 runs (124 to 125 atoms): 26 to 54 s each on one H100.", "RPBE single point, with a search for lower electronic states, in the DFT code (124 atoms): 485 s on 16 vCPUs (Intel Xeon).", "r²SCAN relaxation, in which at least one calculation stopped for want of memory, 5 runs: 681 to 1,082 s each on 8 vCPUs (AMD EPYC).", "r²SCAN relaxation (124 atoms): 17 s on one H200.", "r²SCAN relaxation, 4 runs (124 to 125 atoms): 18 to 29 s each on one H100."]}